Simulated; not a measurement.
{"what": "the Si 2p XPS line, atom by atom", "series": ["the Si 2p line in this stack, by the atom's bonds and depth, with typical atoms of the commonest and the most unlike bondings", "the Si 2p line of a film, from that of the 4H-SiC beside it, by the film", "the Si 2p line of Si in each bonding at an interface, from that of the 4H-SiC there, by the stack"], "stack": "SiO₂ on the polar faces of 4H-SiC (model 4)", "model": "The clean cell has 280 atoms and is 11.1 × 11.1 Å in the plane. It repeats 15 Å of 4H-SiC and 11 Å of amorphous SiO₂, with no vacuum. In the plane the 4H-SiC has r²SCAN's lattice constant (a = 3.078 Å). The film is one small, fully bonded network of about 2.3 g/cm³, which stands in for the glass. Interface 1 has 11 Si–O bonds to the film, with one C adatom on a hollow between three Si (the H3 site) and one C atom on a Si site of the top plane. Interface 2 has six C–Si and three C–O bonds to the film. The cell is one of 48 networks that were annealed by switching bonds under a model of springs, with eight H atoms on chosen sorts of site. The learned potential PET-MAD relaxed the lowest, and r²SCAN chose among eight for a low energy, a clean gap, a small field in the channel and a usual density. The cell was aged until 47 anneals and pushes with PET-MAD proposed nothing that r²SCAN put 0.01 eV lower. r²SCAN then relaxed its atoms and its period. A real interface has many local structures, and this is only one.", "method": "XPS binding energies by ΔSCF in VASP 6.6.1, with plane waves to 420 eV and PAW potentials, in the screened hybrid HSE06, the meta-GGA r²SCAN and the GGA PBEsol, each self-consistent. A binding energy is the total energy with one core electron taken from one atom, less the ground state's, with the atoms held. The valence electrons relax about the hole. The hole is spherical and has no spin, and the other core electrons are frozen, so there are no multiplets, spin–orbit splittings, satellites or widths. The structures were relaxed beforehand in our DFT code's HSE06. The runs have the one k-point (¼, ¼, ¼). The electron leaves the cell, and the hole's periodic images are removed by this study's own solution of Komsa and Pasquarello's model, with the layers' calculated optical permittivities. That leaves a lone hole at its nearest interface, with the thick layer on each side going on for ever, and with any layer of under 8.5 Å between them as it is. No layer has free carriers. The PAW files are C, H, O and Si_GW. VASP's warning from BRMIX comes once, as a charged cell's run starts from neutral atoms' densities, and is harmless there. Where mixing didn't settle, a run went on by direct minimisation, and any error from FEXCP is that first try's.", "known_errors": "Against measurements, this study's HSE06 values (r²SCAN's at metals) were off on average by 0.32 eV (28.4%) in 55 shifts of atoms at interfaces or defects (with the right sign in 50 of the 51 of 0.3 eV or more), 0.33 eV (12.1%) in 16 shifts between layers (with the right sign in 16 of the 16 of 0.3 eV or more) and 0.42 eV (42% of a typical shift of 1 eV) in 38 lines counted from another element's or from a metal's Fermi level. Our marks are 25% with nine right signs in ten for each of the first two groups, and 0.5 eV for the third. By those, the first misses. Without GeO₂'s values, whose miss led us to change Ge's PAW file, the first group was 0.29 eV (26.6%) off, and the first misses. 49 more measured values have no calculated one. A measured peak's assignment to a bonding is itself often inferred, and some were measured on another shell, as Ga's and Ge's 3d. Of the shifts in the first two groups, Si's 36 were 0.20 eV (10.8%) off. As a test of the frozen core, HSE06's shifts between gas molecules were set against all-electron ΔSCF in PySCF: Si 2p was, on average over 5 shifts, 0.26 eV (12%) too large. In r²SCAN, a cell of twice the area moved six shifts in three clean stacks by up to 0.04 eV (4% of a shift of 1 eV), and a 4 × 4 mesh of k-points by up to 0.01. A shift between two layers includes this model's interface dipole. Its error can only be judged from the band offsets, which have the functional's own error too. In our DFT code's HSE06 its barrier for holes from 4H-SiC into amorphous SiO₂, at its (0001) face, is 0.30 eV (11%) under the median of 4 laboratories' measurements, which span 1.1 eV.", "conventions": "A shift is positive where the binding energy is higher, and counts from a layer's mean line in the clean stack: Si 2p from that of the 4H-SiC. A mean line is that of the layer's regular inner atoms, with their mean initial state and the mean screening of up to three of them. A shift's initial-state part is that of the core's Kohn–Sham level in the ground state, and its final-state part is the rest, which comes from how the hole is screened. Each binding energy is calculated as a difference from the same line in a gas, and put on an absolute scale by the measured Si 2p at 107.3 eV in SiH₄ (as given in Ozaki, arXiv:1607.05544, 2016). A shift uses no measured value. The valence edge of 4H-SiC is its bulk's, at the layer's middle in the clean stack, in each functional's own bands, and a crystal's includes spin–orbit coupling. Its distance from this cell's last filled level is our DFT code's, with r²SCAN's for PBEsol. A measurement from the Fermi level is higher by that level's height over the edge. An IAO charge is an atom's charge in our DFT code's intrinsic atomic orbitals, in HSE06, without the hole. Atoms keep their numbers in the clean stack. A depth counts from the plane that divides two layers, which an interface's own atoms can lie on either side of. Interface 1 is the Si face, (0001), of 4H-SiC under SiO₂. Interface 2 is the C face, (000-1), of 4H-SiC under SiO₂.", "mean_lines": [{"line": "Si 2p", "layer": "4H-SiC", "inner_atoms": 60, "of_which_a_hole_counts_in_the_mean": 1, "shift_eV": "the zero", "Si 2p binding energy from the valence edge of 4H-SiC, eV": {"HSE06": 99.23, "r²SCAN": 99.58, "PBEsol": 99.79}, "standard_deviation_of_their_initial_state_shifts_in_PBEsol_eV": 0.1, "slope_of_the_layer's_initial_state_shifts_along_z_in_PBEsol_eV_per_nm": -0.07, "part of the line that is screening by the other layers, in the continuum model, eV": 0.04}, {"line": "Si 2p", "layer": "amorphous SiO₂", "inner_atoms": 14, "of_which_a_hole_counts_in_the_mean": 3, "shift_eV": {"HSE06": 2.81, "r²SCAN": 2.87, "PBEsol": 2.66}, "Si 2p binding energy from the valence edge of 4H-SiC, eV": {"HSE06": 102.04, "r²SCAN": 102.45, "PBEsol": 102.45}, "standard_deviation_of_their_initial_state_shifts_in_PBEsol_eV": 0.2, "slope_of_the_layer's_initial_state_shifts_along_z_in_PBEsol_eV_per_nm": 0.05, "part of the line that is screening by the other layers, in the continuum model, eV": -0.17}], "atoms_with_a_hole": [{"atom": "Si176", "place": "0.7 Å into the 4H-SiC from interface 1", "bonds_angstrom": {"O248": 1.651, "C158": 1.868, "C162": 1.875, "C159": 1.914}, "iao_charge": 1.28, "Si 2p shift, eV": {"HSE06": 0.62, "r²SCAN": 0.64, "PBEsol": 0.57}, "parts_of_PBEsol's_shift_eV": {"initial_state": 0.27, "final_state": 0.3}}, {"atom": "Si180", "place": "0.7 Å into the 4H-SiC from interface 1", "bonds_angstrom": {"C164": 1.879, "C157": 1.89, "C165": 1.977, "C181": 1.979}, "iao_charge": 1.04, "Si 2p shift, eV": {"HSE06": 0.04, "r²SCAN": 0.03, "PBEsol": 0.04}, "parts_of_PBEsol's_shift_eV": {"initial_state": 0.08, "final_state": -0.04}}, {"atom": "Si208", "place": "1.8 Å into the amorphous SiO₂ from interface 1", "bonds_angstrom": {"O255": 1.623, "O248": 1.628, "O233": 1.632, "O222": 1.646}, "iao_charge": 1.8, "Si 2p shift, eV": {"HSE06": 2.41, "r²SCAN": 2.47, "PBEsol": 2.25}, "parts_of_PBEsol's_shift_eV": {"initial_state": 1.02, "final_state": 1.23}}, {"atom": "Si191", "place": "4.7 Å into the amorphous SiO₂ from interface 1", "bonds_angstrom": {"O259": 1.589, "O252": 1.618, "O231": 1.624, "O278": 1.634}, "iao_charge": 1.85, "Si 2p shift, eV": {"HSE06": 2.59, "r²SCAN": 2.65, "PBEsol": 2.46}, "parts_of_PBEsol's_shift_eV": {"initial_state": 0.91, "final_state": 1.55}}, {"atom": "Si212", "place": "5.1 Å into the amorphous SiO₂ from interface 1", "bonds_angstrom": {"O247": 1.63, "O276": 1.63, "O256": 1.635, "O269": 1.637}, "iao_charge": 1.85, "Si 2p shift, eV": {"HSE06": 3.06, "r²SCAN": 3.12, "PBEsol": 2.91}, "parts_of_PBEsol's_shift_eV": {"initial_state": 1.33, "final_state": 1.58}}, {"atom": "Si194", "place": "5.5 Å into the amorphous SiO₂ from interface 1", "bonds_angstrom": {"O229": 1.589, "O252": 1.61, "O244": 1.62, "O230": 1.632}, "iao_charge": 1.85, "Si 2p shift, eV": {"HSE06": 2.78, "r²SCAN": 2.84, "PBEsol": 2.64}, "parts_of_PBEsol's_shift_eV": {"initial_state": 1.03, "final_state": 1.61}}, {"atom": "Si213", "place": "0.9 Å into the amorphous SiO₂ from interface 2", "bonds_angstrom": {"O242": 1.608, "O265": 1.625, "O220": 1.674, "C12": 1.855}, "iao_charge": 1.64, "Si 2p shift, eV": {"HSE06": 1.82, "r²SCAN": 1.85, "PBEsol": 1.71}, "parts_of_PBEsol's_shift_eV": {"initial_state": 0.91, "final_state": 0.8}}, {"atom": "Si78", "place": "6.4 Å into the 4H-SiC from interface 2", "bonds_angstrom": {"C93": 1.883, "C62": 1.885, "C65": 1.886, "C63": 1.887}, "iao_charge": 1.05, "Si 2p shift, eV": {"HSE06": 0.01, "r²SCAN": 0.01, "PBEsol": 0.01}, "parts_of_PBEsol's_shift_eV": {"initial_state": 0.01, "final_state": 0.0}}], "agreement_of_the_functionals_on_those_shifts": {"margin": 0.1, "all methods": {"on_each_atom's_sign": {"agree": 6, "disagree": 0, "too_close_to_tell": 2}, "on_each_pair's_order": {"agree": 27, "disagree": 0, "too_close_to_tell": 1}}, "r²SCAN against HSE06": {"on_each_atom's_sign": {"agree": 6, "disagree": 0, "too_close_to_tell": 2}, "on_each_pair's_order": {"agree": 27, "disagree": 0, "too_close_to_tell": 1}, "mean_difference": 0.035, "mean_absolute_difference_as_percent_of_the_mean_size": 2.3, "mean_absolute_difference_in_changes_between_atoms_as_percent_of_their_mean_size": 2.3}, "PBEsol against HSE06": {"on_each_atom's_sign": {"agree": 6, "disagree": 0, "too_close_to_tell": 2}, "on_each_pair's_order": {"agree": 27, "disagree": 0, "too_close_to_tell": 1}, "mean_difference": -0.0925, "mean_absolute_difference_as_percent_of_the_mean_size": 5.6, "mean_absolute_difference_in_changes_between_atoms_as_percent_of_their_mean_size": 5.2}}, "PBEsol's initial-state shifts of all the Si atoms, with no hole": [{"layer": "4H-SiC", "bonded_to": "four C", "atoms": 78, "mean_eV": 0.0, "range_eV": [-0.34, 0.35]}, {"layer": "4H-SiC", "bonded_to": "three C and one O", "atoms": 11, "mean_eV": 0.27, "range_eV": [0.15, 0.42]}, {"layer": "amorphous SiO₂", "bonded_to": "three O and one C", "atoms": 6, "mean_eV": 0.92, "range_eV": [0.69, 1.15]}, {"layer": "amorphous SiO₂", "bonded_to": "four O", "atoms": 23, "mean_eV": 1.08, "range_eV": [0.77, 1.53]}], "median minutes for one hole on 32 CPUs, with each functional starting from the last one's orbitals": {"PBEsol": 2.3, "r²SCAN": 3.1, "HSE06": 15.6}, "run_times": ["single points of the ground state in VASP, in PBEsol, then r²SCAN, then HSE06 (280 atoms): 1,542 s on 32 vCPUs (AMD EPYC).", "single points with a core hole in VASP, in PBEsol, then r²SCAN, then HSE06, 8 runs (280 atoms): 983 to 2,357 s each on 32 vCPUs (AMD EPYC, Intel Xeon)."]}